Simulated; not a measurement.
{"formula": "Ir3In7", "space_group": "Im-3m", "property": "orbital make-up of the electronic states", "method": {"name": "r²SCAN, with Löwdin's projections of the states", "program": "our DFT code", "known_error": "In our tests on 61 crystals, our DFT code and VASP agreed within 0.05 eV on a centre and 1 point on a share nine times in ten, but another choice of orbitals often changes a share by 10 to 60% of itself, and typically moves a centre by 0.1 eV, or by 0.3 for an early metal's d and 0.7 for a metal's p."}, "notes": ["Our DFT code projects the states on free atoms' orbitals, made orthogonal by Löwdin's method, and our own script averages over energy, so counts and shares are approximate.", "A shell's centre is the mean energy of the middle 80% of its filled states, over all its element's atoms, and its marks are the means around their 10% and 90% points. Its count includes its share of the bonds, so a formally empty shell has one too.", "Energies are from the Fermi level, and states are counted down to −12 eV, or −17 for In 5s and In 5p. A shell may have gaps between its marks, so its centre is a mean and needn't be a level. Weight in a distant band can pull a mark far out, and the centre too.", "Densities of states are of both spins, and are converged to about 5%, except beside narrow peaks and in dips. Those at the Fermi level are averaged over about 0.1 eV, so beside a steep edge they take in its tail.", "The rest of the states lies in shells that aren't named, such as most elements' outer s, or in no orbital, as between the atoms. Most metals' empty p shells aren't projected on, so their neighbours' counts and shares take in part of that weight.", "These states are calculated without spin–orbit coupling, which would split In 5p and Ir 5d."], "structure": {"cell": {"a": 9.448}, "sites": [["Ir", "12e", 0.3477, 0, 0], ["In", "12d", 0.25, 0, 0.5], ["In", "16f", 0.1586, 0.1586, 0.1586]], "relaxed_in": "r²SCAN", "starting_structure": "a calculated one from the Alexandria database"}, "values": {"filled_shells": {"Ir 5d": {"electrons_per_atom": 8.2, "centre_eV": -2.29, "lower_mark_eV": -4.3, "upper_mark_eV": -0.7}, "In 5s": {"electrons_per_atom": 1.1, "centre_eV": -5.46, "lower_mark_eV": -8.5, "upper_mark_eV": -1.6}, "In 5p": {"electrons_per_atom": 1.9, "centre_eV": -3.36, "lower_mark_eV": -7.6, "upper_mark_eV": -0.4}}, "states_at_the_fermi_level_per_eV_per_atom": 0.4, "mean_states_per_eV_per_atom_in_ranges_from_the_fermi_level": {"−1.5 to 0 eV": 0.73, "−0.3 to 0 eV": 0.66, "0 to 0.3 eV": 0.35, "0 to 1.5 eV": 0.3}, "shares_at_the_fermi_level_percent": {"In 5p": 50, "Ir 5d": 34, "In 5s": 12, "the rest": 4}, "states_at_the_fermi_level_per_eV_per_atom_of_its_element": {"Ir 5d": 0.45, "In 5s": 0.068, "In 5p": 0.29}}, "ground_state": {"method": "r²SCAN", "program": "our DFT code", "energy_above_hull_meV_per_atom": 20, "magnetic_order": "none"}, "notes_on_the_results": {"notes": ["Within 1.5 eV of the Fermi level the density of states, per eV and atom and averaged over about 0.1 eV, is highest (0.92) at −0.30 eV. It stays above half of that from −1.48 to −0.08 eV. Within 1.5 eV of the Fermi level it is lowest (0.19) at +1.15 eV."]}, "run_times": {"this_property": ["Our DFT code, r²SCAN single point with density of states (20 atoms, 6×6×6 k-mesh, 10×10×10 k-mesh for the density of states): 28 s on 16 vCPUs (AMD EPYC)."]}}